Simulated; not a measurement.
{"formula": "TiMnPtAl", "space_group": "F-43m", "property": "band gap under pressure", "method": {"name": "r²SCAN, from cells of slightly less and more volume with the shape and atoms relaxed, at 0 K", "program": "dft", "known_error": "In our tests of r²SCAN on nine mostly stiff crystals without moments, the gap's dE/d ln V was on average 1.0 eV from the measured one and its dE/dP 7 meV per GPa, though a soft crystal's error per GPa can be many times that."}, "notes": ["The slopes leave out spin–orbit coupling, which can change them.", "The remaining notes are on the crystal's structure and ground state.", "In an intermetallic compound, boride, carbide or silicide of a transition metal, the gap in r²SCAN can be too wide as well as too narrow."], "caution": "Some of these results are doubtful; see the notes after them.", "values": {"gap_slope_with_pressure_meV_per_GPa": 10.1, "gap_slope_with_log_volume_eV": -2.09, "least_direct_gap_slope_with_log_volume_eV": -0.91, "hydrostatic_bulk_modulus_GPa": 208}, "structure": {"cell": {"a": 6.014}, "sites": [["Ti", "4a", 0, 0, 0], ["Mn", "4c", 0.25, 0.25, 0.25], ["Pt", "4d", 0.75, 0.75, 0.75], ["Al", "4b", 0.5, 0.5, 0.5]], "relaxed_in": "r²SCAN", "starting_structure": "a calculated one from the Open Quantum Materials Database"}, "ground_state": {"method": "r²SCAN", "program": "dft", "energy_above_hull_meV_per_atom": 44, "band_gap_eV": 0.48, "band_gap_with_spin_orbit_eV": 0.5, "magnetic_order": "none"}, "notes_on_the_results": {"notes": ["With 2% less and more volume (steps of 0.02 in ln V), and the shape and atoms relaxed, the pressure changes by +4.34 and −3.97 GPa, which is a bulk modulus of 208 GPa.", "The r²SCAN gap changes by +42 meV when squeezed and by −41 meV when stretched, so dE/d ln V is −2.09 eV and dE/dP is 10.1 meV per GPa.", "The least direct gap changes by +18 meV when squeezed and by −18 meV when stretched, so its dE/d ln V is −0.91 eV and its dE/dP is 4.4 meV per GPa.", "A slope of under 1 eV in the volume is within the method's error, so even its sign is unsure."]}, "run_times": {"this_property": ["r²SCAN relaxation in a fixed cell, 3 runs (4 atoms, 9×9×9 k-mesh, 1 step): 6 to 7 s each on 4 vCPUs (AMD EPYC), summing to 19 s.", "r²SCAN single point with band energies, 3 runs (4 atoms, 432 k-points, bands at 33 k-points): 5 to 6 s each on 4 vCPUs (AMD EPYC), summing to 17 s.", "Together these used 2.4 vCPU-minutes."]}}